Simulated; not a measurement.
{"material": "amorphous ZrO₂ on Si", "family": "amorphous oxides melted in DFT on cubic channels", "design": {"channel": "Si", "host": "Zr", "guest": null, "share": 0.5, "nitrogen": 0}, "what": "one periodic stack of amorphous ZrO₂ and Si(001), with two interfaces", "formula": "Zr37O90Si88", "method": "A stack is periodic, with two abrupt interfaces on Si(001), and has no native oxide, interlayer, hydrogen or fixed charge. The insulator has just enough extra anions to take the electrons of the faces' cut bonds. The insulator was first melted and quenched between the faces by the learned potential PET-MAD. It was melted again by Langevin dynamics in r²SCAN (420 eV, Γ point, steps of 3 fs, every mass set to 25 u), for 3.6 ps at 4500 K, and cooled over 8.1 ps. The channel was held as the potential had left it, and its outer three planes were freed below 1100 K. Then r²SCAN relaxed it for up to about eight steps at one k-point, with the channel's inner planes held, and lined up the two sides by the potentials at their atoms. The insulator's edges are medians over 6 cells of the glass alone, which PET-MAD quenched and r²SCAN relaxed. They are from PBE0 with 1/ε∞ of exact exchange, in one snapshot of PET-MAD's zero-point and 300 K vibrations. The channel's edges are HSE06's at r²SCAN's lattice, with the valence edge raised as spin–orbit coupling raises r²SCAN's. The code is our DFT code, but for the channel's lattice and spin–orbit shift and the glass's ε∞, which are VASP's.", "check_against_measurements": {"summary": "This method failed its check, on eight pairs whose measured values were already known, all by internal photoemission in one group. The insulator's conduction edge over the channel's valence edge was 0.46 eV off about its mean miss (root mean square), where 0.35 was asked. The same stacks gave about 0.6 without the DFT melt, and one value for every pair would give 0.22. The edge lay 0.4 eV too low on silicon, on average, with ZrO₂'s 0.9 eV too low, and 0.4 eV too high on Ge and GaAs. Barriers for holes weren't scored. The channel's gap, which the barrier for electrons subtracts, is unchecked, as are the density, the permittivity and the bonds.", "properties": {}}, "caveats": ["The channel's faces keep much of the shape that the potential gave them. In trials, about three quarters of silicon's bonds to the insulator outlasted the DFT melt, and a third of Ge's and GaAs's. A silica-rich glass may melt only in part, as half or more of a silica layer's bonds outlasted it too.", "A stack has a gap if r²SCAN gives it over 0.3 eV at its one k-point. The others are averaged in, and the mean is unsound if they are the majority.", "By our own rule, a cell is partly crystallised if its cations' strongest Bragg peak is over half a perfect crystal's. Glassy ones have 0.15 to 0.4 of it, and some lie between.", "The hybrid's gaps of these glasses can miss those of real films by about 2 eV either way. Silica's is 9.9 eV against a measured 8.9 (Afanas'ev and Stesmans, 2000)."], "against_photoemission": "In this design's mean, the insulator's conduction edge over the channel's valence edge is 0.56 eV below the median of 3 series of measurements (whose values span 1.0 eV), and the barrier for holes is 0.21 eV above the median of 3 series of measurements (whose values span 0.6 eV). Without the DFT melt, the insulator's conduction edge over the channel's valence edge is 0.84 eV below the median of 3 series of measurements (whose values span 1.0 eV), and the barrier for holes is 0.49 eV above the median of 3 series of measurements (whose values span 0.6 eV).", "this_stack": {"electron_barrier_ev": 1.224, "hole_barrier_ev": 3.107, "r2scan_gap_at_one_k_point_ev": 0.56}, "mean_of_all_stacks": {"electron_barrier_ev": 1.119, "hole_barrier_ev": 3.212, "percent_with_a_gap": 100.0}, "partly_crystallised": false, "strongest_bragg_peak_of_the_cations": 0.349, "mean_atom_of_the_channel_faces": {"bonds_to_insulator_anions": 2.062, "bonds_to_insulator_cations": 0.0, "bonds_along_the_face": 0.0, "share_with_under_four_bonds": 0.0}, "largest_force_left_ev_angstrom": 0.132, "without_the_dft_melt": {"electron_barrier_ev": null, "hole_barrier_ev": null, "why_null": "On silicon, melts by this potential put the conduction edges of Al₂O₃, AlN and ZrO₂ 0.9 to 1.7 eV below those from internal photoemission, so such melts' barriers are left null where the cations are mostly Al or mostly Zr."}, "share_of_face_bonds_that_outlasted_the_dft_melt": 0.69, "share_of_insulator_bonds_that_outlasted_it": 0.15, "oxygen_oxygen_bonds": 0, "structure_from_learned_potential": {"lattice_angstrom": [[10.88, 0.0, 0.0], [0.0, 10.88, 0.0], [0.0, 0.0, 29.822]], "sites_fractional": [["Si", 0.0203, 0.0252, 0.4575], ["Si", 0.2294, 0.2333, 0.4563], ["Si", 0.016, 0.5265, 0.4601], ["Si", 0.2112, 0.75, 0.4606], ["Si", 0.5219, 0.0379, 0.4531], ["Si", 0.7409, 0.2366, 0.4553], ["Si", 0.5235, 0.52, 0.4475], ["Si", 0.7249, 0.7392, 0.4509], ["Si", 0.1213, 0.3809, 0.4137], ["Si", 0.3732, 0.1337, 0.4091], ["Si", 0.1193, 0.8823, 0.4091], ["Si", 0.3668, 0.6378, 0.4143], ["Si", 0.6346, 0.3757, 0.4075], ["Si", 0.8781, 0.127, 0.4106], ["Si", 0.6178, 0.883, 0.4088], ["Si", 0.8746, 0.6271, 0.4113], ["Si", 0.0018, 0.2541, 0.3657], ["Si", 0.2524, 0.0014, 0.3647], ["Si", 0.9981, 0.7521, 0.3648], ["Si", 0.2505, 0.5024, 0.3672], ["Si", 0.501, 0.2542, 0.3639], ["Si", 0.7532, 0.0009, 0.3649], ["Si", 0.4955, 0.7521, 0.3653], ["Si", 0.7557, 0.5033, 0.3637], ["Si", 0.125, 0.125, 0.3192], ["Si", 0.375, 0.375, 0.3192], ["Si", 0.125, 0.625, 0.3192], ["Si", 0.375, 0.875, 0.3192], ["Si", 0.625, 0.125, 0.3192], ["Si", 0.875, 0.375, 0.3192], ["Si", 0.625, 0.625, 0.3192], ["Si", 0.875, 0.875, 0.3192], ["Si", 0.0, 0.0, 0.2736], ["Si", 0.25, 0.25, 0.2736], ["Si", 0.0, 0.5, 0.2736], ["Si", 0.25, 0.75, 0.2736], ["Si", 0.5, 0.0, 0.2736], ["Si", 0.75, 0.25, 0.2736], ["Si", 0.5, 0.5, 0.2736], ["Si", 0.75, 0.75, 0.2736], ["Si", 0.125, 0.375, 0.228], ["Si", 0.375, 0.125, 0.228], ["Si", 0.125, 0.875, 0.228], ["Si", 0.375, 0.625, 0.228], ["Si", 0.625, 0.375, 0.228], ["Si", 0.875, 0.125, 0.228], ["Si", 0.625, 0.875, 0.228], ["Si", 0.875, 0.625, 0.228], ["Si", 0.0, 0.25, 0.1824], ["Si", 0.25, 0.0, 0.1824], ["Si", 0.0, 0.75, 0.1824], ["Si", 0.25, 0.5, 0.1824], ["Si", 0.5, 0.25, 0.1824], ["Si", 0.75, 0.0, 0.1824], ["Si", 0.5, 0.75, 0.1824], ["Si", 0.75, 0.5, 0.1824], ["Si", 0.125, 0.125, 0.1368], ["Si", 0.375, 0.375, 0.1368], ["Si", 0.125, 0.625, 0.1368], ["Si", 0.375, 0.875, 0.1368], ["Si", 0.625, 0.125, 0.1368], ["Si", 0.875, 0.375, 0.1368], ["Si", 0.625, 0.625, 0.1368], ["Si", 0.875, 0.875, 0.1368], ["Si", 0.0066, 0.9975, 0.0912], ["Si", 0.2474, 0.2505, 0.0881], ["Si", 0.0021, 0.4973, 0.0897], ["Si", 0.2533, 0.7505, 0.0888], ["Si", 0.4971, 0.0018, 0.0886], ["Si", 0.7497, 0.2503, 0.0898], ["Si", 0.5018, 0.4991, 0.0898], ["Si", 0.7462, 0.7536, 0.0933], ["Si", 0.121, 0.3748, 0.0389], ["Si", 0.3726, 0.1248, 0.0403], ["Si", 0.1337, 0.8794, 0.0421], ["Si", 0.3844, 0.6306, 0.0425], ["Si", 0.6235, 0.3709, 0.0423], ["Si", 0.8816, 0.124, 0.0472], ["Si", 0.6243, 0.8723, 0.0449], ["Si", 0.8739, 0.6316, 0.05], ["Si", 0.0125, 0.2191, 0.9934], ["Si", 0.2334, 0.0217, 0.9899], ["Si", 0.9787, 0.7727, 0.004], ["Si", 0.2773, 0.4863, 0.9993], ["Si", 0.4754, 0.269, 0.9934], ["Si", 0.7759, 0.9768, 0.0052], ["Si", 0.5343, 0.7313, 0.9931], ["Si", 0.736, 0.5247, 0.0047], ["O", 0.9636, 0.4782, 0.5075], ["O", 0.2883, 0.0473, 0.6822], ["O", 0.4934, 0.3103, 0.7263], ["O", 0.3864, 0.8648, 0.7196], ["O", 0.6034, 0.6061, 0.768], ["Zr", 0.7431, 0.5743, 0.6238], ["O", 0.493, 0.4132, 0.8208], ["O", 0.6308, 0.1374, 0.4637], ["O", 0.3518, 0.0154, 0.5973], ["O", 0.0099, 0.4697, 0.8947], ["O", 0.404, 0.2072, 0.8508], ["Zr", 0.6429, 0.0232, 0.8091], ["O", 0.2195, 0.8304, 0.5065], ["O", 0.655, 0.2028, 0.8282], ["Zr", 0.1212, 0.3202, 0.7408], ["O", 0.4638, 0.7836, 0.5394], ["Zr", 0.6806, 0.9141, 0.65], ["Zr", 0.6566, 0.2519, 0.6123], ["Zr", 0.4067, 0.3486, 0.5474], ["O", 0.7213, 0.7009, 0.8623], ["Zr", 0.8281, 0.8293, 0.559], ["O", 0.9083, 0.5145, 0.6073], ["O", 0.1981, 0.563, 0.851], ["O", 0.2754, 0.4043, 0.7748], ["O", 0.6355, 0.6219, 0.9843], ["O", 0.1252, 0.0955, 0.5899], ["O", 0.7086, 0.418, 0.5796], ["O", 0.1115, 0.244, 0.6693], ["Zr", 0.5188, 0.7655, 0.7498], ["Zr", 0.9178, 0.6296, 0.7256], ["O", 0.6384, 0.8628, 0.7118], ["O", 0.8168, 0.1984, 0.5913], ["O", 0.0069, 0.705, 0.8613], ["Zr", 0.2394, 0.9741, 0.7479], ["O", 0.7977, 0.0514, 0.6734], ["O", 0.5282, 0.226, 0.563], ["Zr", 0.5636, 0.2826, 0.8815], ["O", 0.9686, 0.9592, 0.8698], ["O", 0.0176, 0.3134, 0.5961], ["Zr", 0.3321, 0.8729, 0.6517], ["O", 0.8063, 0.7736, 0.63], ["O", 0.4875, 0.4665, 0.4977], ["O", 0.7168, 0.4033, 0.769], ["Zr", 0.4996, 0.9526, 0.5638], ["O", 0.5719, 0.0999, 0.6484], ["O", 0.5125, 0.786, 0.9429], ["O", 0.0164, 0.3709, 0.7935], ["O", 0.4959, 0.9794, 0.8676], ["O", 0.9984, 0.7633, 0.5611], ["O", 0.8364, 0.4414, 0.8405], ["Zr", 0.5637, 0.8064, 0.8788], ["Zr", 0.0131, 0.8274, 0.6522], ["Zr", 0.255, 0.1594, 0.631], ["Zr", 0.3987, 0.2593, 0.7848], ["O", 0.2602, 0.9756, 0.8174], ["Zr", 0.6067, 0.4694, 0.7173], ["O", 0.8798, 0.8771, 0.9866], ["O", 0.1207, 0.1197, 0.9816], ["O", 0.0251, 0.0069, 0.6781], ["Zr", 0.3843, 0.5098, 0.6454], ["O", 0.2347, 0.1719, 0.7594], ["O", 0.9692, 0.4195, 0.7054], ["Zr", 0.8808, 0.3724, 0.5547], ["O", 0.1716, 0.854, 0.6153], ["O", 0.6491, 0.444, 0.8892], ["O", 0.5656, 0.8489, 0.8045], ["Zr", 0.2316, 0.6455, 0.7169], ["O", 0.1667, 0.1514, 0.8682], ["O", 0.4858, 0.648, 0.8526], ["O", 0.7294, 0.9431, 0.8705], ["O", 0.9802, 0.97, 0.5059], ["Zr", 0.8625, 0.8123, 0.8412], ["Zr", 0.6077, 0.1614, 0.7109], ["Zr", 0.8992, 0.0034, 0.733], ["O", 0.3332, 0.327, 0.6126], ["O", 0.9765, 0.1733, 0.7587], ["Zr", 0.9672, 0.1277, 0.6273], ["O", 0.6194, 0.6317, 0.4692], ["O", 0.4369, 0.5663, 0.7093], ["O", 0.6834, 0.9517, 0.5774], ["O", 0.9426, 0.2333, 0.9443], ["O", 0.1721, 0.821, 0.7028], ["Zr", 0.109, 0.6103, 0.913], ["O", 0.5729, 0.496, 0.645], ["O", 0.7465, 0.1257, 0.7557], ["O", 0.3753, 0.3793, 0.9861], ["O", 0.2177, 0.4657, 0.6829], ["O", 0.3109, 0.6765, 0.6496], ["O", 0.2838, 0.9877, 0.9401], ["O", 0.7335, 0.0372, 0.9584], ["O", 0.1291, 0.1267, 0.4693], ["Zr", 0.6674, 0.5356, 0.8283], ["O", 0.0862, 0.5937, 0.7591], ["Zr", 0.007, 0.5413, 0.8233], ["O", 0.2891, 0.2846, 0.503], ["Zr", 0.0568, 0.0763, 0.8268], ["O", 0.4176, 0.5273, 0.5755], ["O", 0.7756, 0.8041, 0.4953], ["Zr", 0.3218, 0.0506, 0.8764], ["O", 0.9111, 0.8113, 0.7125], ["O", 0.6977, 0.6706, 0.5663], ["O", 0.5088, 0.8503, 0.6285], ["O", 0.0634, 0.9585, 0.7696], ["O", 0.7326, 0.2278, 0.9061], ["Zr", 0.5385, 0.6283, 0.5387], ["Zr", 0.3547, 0.5512, 0.8186], ["O", 0.8022, 0.2861, 0.5005], ["Zr", 0.8389, 0.0754, 0.906], ["O", 0.9026, 0.1805, 0.8477], ["Zr", 0.049, 0.4408, 0.6481], ["O", 0.7604, 0.575, 0.6927], ["O", 0.4659, 0.0035, 0.501], ["O", 0.3334, 0.6849, 0.774], ["O", 0.9395, 0.9577, 0.5983], ["O", 0.0406, 0.6376, 0.6693], ["O", 0.4997, 0.0929, 0.7645], ["O", 0.8158, 0.4721, 0.9632], ["O", 0.8132, 0.9263, 0.7898], ["O", 0.8671, 0.648, 0.7923], ["Zr", 0.8376, 0.277, 0.7938], ["O", 0.0268, 0.7094, 0.9584], ["Zr", 0.8427, 0.3793, 0.9089], ["Zr", 0.1093, 0.9094, 0.5538], ["O", 0.5018, 0.2262, 0.9421], ["O", 0.1212, 0.6315, 0.4687], ["O", 0.2407, 0.548, 0.9517], ["O", 0.6882, 0.3064, 0.6774]]}, "structure_after_r2scan_melt": {"lattice_angstrom": [[10.88, 0.0, 0.0], [0.0, 10.88, 0.0], [0.0, 0.0, 29.822]], "sites_fractional": [["Si", 0.9938, 0.0571, 0.4694], ["Si", 0.2283, 0.2286, 0.4536], ["Si", 0.0182, 0.5227, 0.4542], ["Si", 0.233, 0.7182, 0.4594], ["Si", 0.5204, 0.0231, 0.4525], ["Si", 0.7226, 0.2335, 0.4635], ["Si", 0.5222, 0.5072, 0.4622], ["Si", 0.7169, 0.7249, 0.4542], ["Si", 0.1274, 0.3787, 0.4104], ["Si", 0.3754, 0.1273, 0.4092], ["Si", 0.1297, 0.8621, 0.4146], ["Si", 0.379, 0.6147, 0.4155], ["Si", 0.625, 0.3716, 0.4137], ["Si", 0.8672, 0.1361, 0.4138], ["Si", 0.6234, 0.8762, 0.4092], ["Si", 0.8696, 0.6257, 0.4105], ["Si", 0.9983, 0.2534, 0.3665], ["Si", 0.2465, 0.9964, 0.3667], ["Si", 0.999, 0.7507, 0.3661], ["Si", 0.2534, 0.5015, 0.3646], ["Si", 0.5023, 0.2527, 0.3655], ["Si", 0.7537, 0.0, 0.365], ["Si", 0.4936, 0.7459, 0.3671], ["Si", 0.7509, 0.4935, 0.3654], ["Si", 0.125, 0.125, 0.3192], ["Si", 0.375, 0.375, 0.3192], ["Si", 0.125, 0.625, 0.3192], ["Si", 0.375, 0.875, 0.3192], ["Si", 0.625, 0.125, 0.3192], ["Si", 0.875, 0.375, 0.3192], ["Si", 0.625, 0.625, 0.3192], ["Si", 0.875, 0.875, 0.3192], ["Si", 0.0, 0.0, 0.2736], ["Si", 0.25, 0.25, 0.2736], ["Si", 0.0, 0.5, 0.2736], ["Si", 0.25, 0.75, 0.2736], ["Si", 0.5, 0.0, 0.2736], ["Si", 0.75, 0.25, 0.2736], ["Si", 0.5, 0.5, 0.2736], ["Si", 0.75, 0.75, 0.2736], ["Si", 0.125, 0.375, 0.228], ["Si", 0.375, 0.125, 0.228], ["Si", 0.125, 0.875, 0.228], ["Si", 0.375, 0.625, 0.228], ["Si", 0.625, 0.375, 0.228], ["Si", 0.875, 0.125, 0.228], ["Si", 0.625, 0.875, 0.228], ["Si", 0.875, 0.625, 0.228], ["Si", 0.0, 0.25, 0.1824], ["Si", 0.25, 0.0, 0.1824], ["Si", 0.0, 0.75, 0.1824], ["Si", 0.25, 0.5, 0.1824], ["Si", 0.5, 0.25, 0.1824], ["Si", 0.75, 0.0, 0.1824], ["Si", 0.5, 0.75, 0.1824], ["Si", 0.75, 0.5, 0.1824], ["Si", 0.125, 0.125, 0.1368], ["Si", 0.375, 0.375, 0.1368], ["Si", 0.125, 0.625, 0.1368], ["Si", 0.375, 0.875, 0.1368], ["Si", 0.625, 0.125, 0.1368], ["Si", 0.875, 0.375, 0.1368], ["Si", 0.625, 0.625, 0.1368], ["Si", 0.875, 0.875, 0.1368], ["Si", 0.0027, 0.9993, 0.0909], ["Si", 0.2493, 0.2501, 0.0892], ["Si", 0.9991, 0.5014, 0.0899], ["Si", 0.2487, 0.754, 0.089], ["Si", 0.4967, 0.0042, 0.0892], ["Si", 0.7512, 0.252, 0.0891], ["Si", 0.498, 0.4981, 0.0899], ["Si", 0.7464, 0.7561, 0.0925], ["Si", 0.1193, 0.3735, 0.0424], ["Si", 0.372, 0.1241, 0.0394], ["Si", 0.1231, 0.881, 0.041], ["Si", 0.3735, 0.6249, 0.0434], ["Si", 0.6195, 0.3705, 0.041], ["Si", 0.8781, 0.1232, 0.0452], ["Si", 0.6212, 0.8768, 0.0462], ["Si", 0.8719, 0.634, 0.049], ["Si", 0.0135, 0.2288, 0.997], ["Si", 0.2273, 0.0225, 0.9915], ["Si", 0.9714, 0.7709, 0.0017], ["Si", 0.2652, 0.4844, 0.9986], ["Si", 0.4771, 0.2686, 0.99], ["Si", 0.7668, 0.9777, 0.0031], ["Si", 0.52, 0.7335, 0.9987], ["Si", 0.7242, 0.5317, 0.0065], ["O", 0.9605, 0.4657, 0.4991], ["O", 0.4888, 0.4352, 0.5091], ["O", 0.7087, 0.4974, 0.7689], ["O", 0.209, 0.2553, 0.8885], ["O", 0.9805, 0.1041, 0.7604], ["Zr", 0.2194, 0.6647, 0.7176], ["O", 0.4231, 0.265, 0.8525], ["O", 0.6202, 0.1235, 0.4732], ["O", 0.1774, 0.2991, 0.7979], ["O", 0.8024, 0.4855, 0.9631], ["O", 0.0396, 0.7074, 0.5849], ["Zr", 0.827, 0.2667, 0.6595], ["O", 0.2708, 0.7628, 0.5116], ["O", 0.9996, 0.4363, 0.5986], ["Zr", 0.4123, 0.3019, 0.6689], ["O", 0.2715, 0.4836, 0.5584], ["Zr", 0.8873, 0.0505, 0.5829], ["Zr", 0.5534, 0.0653, 0.6261], ["Zr", 0.3748, 0.3409, 0.5509], ["O", 0.261, 0.7582, 0.8797], ["Zr", 0.8661, 0.4156, 0.5526], ["O", 0.2323, 0.5075, 0.8581], ["O", 0.4693, 0.5035, 0.878], ["O", 0.98, 0.5578, 0.7995], ["O", 0.6277, 0.6324, 0.9872], ["O", 0.3017, 0.2579, 0.5002], ["O", 0.964, 0.192, 0.6152], ["O", 0.2399, 0.3279, 0.6972], ["Zr", 0.9624, 0.7964, 0.6348], ["Zr", 0.0243, 0.9406, 0.728], ["O", 0.8149, 0.8777, 0.5907], ["O", 0.0848, 0.7906, 0.686], ["O", 0.1161, 0.0568, 0.8424], ["Zr", 0.2868, 0.1525, 0.8256], ["O", 0.4966, 0.3269, 0.7321], ["O", 0.7301, 0.1131, 0.622], ["Zr", 0.6401, 0.4633, 0.8312], ["O", 0.0098, 0.4984, 0.8916], ["O", 0.1186, 0.1401, 0.4724], ["Zr", 0.4747, 0.776, 0.6444], ["O", 0.9314, 0.0598, 0.5192], ["O", 0.2376, 0.2762, 0.6152], ["O", 0.6612, 0.2697, 0.8073], ["Zr", 0.3348, 0.9866, 0.7178], ["O", 0.0782, 0.5325, 0.7101], ["O", 0.4918, 0.5465, 0.7948], ["O", 0.8697, 0.9061, 0.6898], ["O", 0.7631, 0.8366, 0.853], ["O", 0.2159, 0.5819, 0.6407], ["O", 0.241, 0.6951, 0.7887], ["Zr", 0.5901, 0.9128, 0.8126], ["Zr", 0.2081, 0.6457, 0.5754], ["Zr", 0.176, 0.0958, 0.6221], ["Zr", 0.0494, 0.152, 0.8983], ["O", 0.5173, 0.914, 0.5866], ["Zr", 0.6886, 0.5324, 0.6322], ["O", 0.8614, 0.8668, 0.9838], ["O", 0.2836, 0.9772, 0.9438], ["O", 0.5935, 0.6605, 0.6887], ["Zr", 0.7311, 0.7894, 0.7076], ["O", 0.9926, 0.3229, 0.6899], ["O", 0.5028, 0.1386, 0.6877], ["Zr", 0.1131, 0.2373, 0.7376], ["O", 0.3313, 0.7708, 0.5966], ["O", 0.6846, 0.7897, 0.7734], ["O", 0.328, 0.9711, 0.8407], ["Zr", 0.1555, 0.866, 0.8239], ["O", 0.9526, 0.2763, 0.8578], ["O", 0.334, 0.0192, 0.6482], ["O", 0.4701, 0.785, 0.9505], ["O", 0.0391, 0.9186, 0.4549], ["Zr", 0.3697, 0.6295, 0.8341], ["Zr", 0.1227, 0.421, 0.648], ["Zr", 0.7899, 0.9623, 0.9006], ["O", 0.5258, 0.4428, 0.6556], ["O", 0.9624, 0.9981, 0.9142], ["Zr", 0.5866, 0.1608, 0.7516], ["O", 0.6169, 0.6217, 0.4736], ["O", 0.5934, 0.9004, 0.6689], ["O", 0.9829, 0.855, 0.7864], ["O", 0.4866, 0.7795, 0.8453], ["O", 0.7793, 0.4511, 0.6851], ["Zr", 0.4023, 0.8843, 0.8988], ["O", 0.7831, 0.5497, 0.8578], ["O", 0.719, 0.0433, 0.7815], ["O", 0.3672, 0.3783, 0.9799], ["O", 0.362, 0.557, 0.7184], ["O", 0.2928, 0.1407, 0.7582], ["O", 0.0383, 0.7067, 0.9586], ["O", 0.7022, 0.0261, 0.9573], ["O", 0.2393, 0.0323, 0.5641], ["Zr", 0.9046, 0.4917, 0.7354], ["O", 0.0288, 0.7432, 0.857], ["Zr", 0.8672, 0.7174, 0.8106], ["O", 0.7507, 0.2078, 0.7188], ["Zr", 0.1191, 0.6434, 0.9045], ["O", 0.8039, 0.6911, 0.6463], ["O", 0.7498, 0.7921, 0.5024], ["Zr", 0.3477, 0.3842, 0.9024], ["O", 0.5721, 0.6639, 0.5997], ["O", 0.1359, 0.0774, 0.6932], ["O", 0.1939, 0.911, 0.7572], ["O", 0.7479, 0.3635, 0.6065], ["O", 0.9532, 0.2724, 0.9474], ["Zr", 0.712, 0.7482, 0.5641], ["Zr", 0.5414, 0.5094, 0.7298], ["O", 0.7758, 0.2919, 0.5103], ["Zr", 0.5905, 0.1839, 0.871], ["O", 0.5608, 0.9915, 0.8811], ["Zr", 0.0638, 0.4183, 0.8303], ["O", 0.776, 0.5739, 0.5663], ["O", 0.4516, 0.9592, 0.4944], ["O", 0.4903, 0.9831, 0.7571], ["O", 0.6877, 0.3433, 0.8863], ["O", 0.3504, 0.7991, 0.6961], ["O", 0.9512, 0.3377, 0.7752], ["O", 0.7759, 0.1124, 0.8638], ["O", 0.4699, 0.2281, 0.6022], ["O", 0.8594, 0.678, 0.7396], ["Zr", 0.8388, 0.1809, 0.7983], ["O", 0.1208, 0.1285, 0.9757], ["Zr", 0.8475, 0.4127, 0.9065], ["Zr", 0.3553, 0.9071, 0.547], ["O", 0.4907, 0.2406, 0.9359], ["O", 0.1239, 0.62, 0.473], ["O", 0.2314, 0.525, 0.9467], ["O", 0.0317, 0.9637, 0.611]]}, "structure_after_r2scan": {"lattice_angstrom": [[10.88, 0.0, 0.0], [0.0, 10.88, 0.0], [0.0, 0.0, 29.822]], "sites_fractional": [["Si", 0.999, 0.0501, 0.4674], ["Si", 0.2342, 0.2242, 0.455], ["Si", 0.0234, 0.5176, 0.4554], ["Si", 0.233, 0.7179, 0.4601], ["Si", 0.5247, 0.0245, 0.454], ["Si", 0.7308, 0.2314, 0.4633], ["Si", 0.5265, 0.5037, 0.4618], ["Si", 0.722, 0.7235, 0.4556], ["Si", 0.1294, 0.3738, 0.4116], ["Si", 0.3784, 0.1249, 0.4092], ["Si", 0.1291, 0.8584, 0.4135], ["Si", 0.3809, 0.6152, 0.4163], ["Si", 0.6297, 0.3706, 0.4137], ["Si", 0.8701, 0.1335, 0.4134], ["Si", 0.6254, 0.8737, 0.4109], ["Si", 0.8752, 0.6235, 0.4122], ["Si", 0.999, 0.2518, 0.3659], ["Si", 0.2479, 0.9959, 0.3666], ["Si", 0.9982, 0.7477, 0.3649], ["Si", 0.2536, 0.5001, 0.3662], ["Si", 0.5018, 0.2532, 0.3651], ["Si", 0.7531, 0.9999, 0.3662], ["Si", 0.4965, 0.7478, 0.3666], ["Si", 0.751, 0.4973, 0.366], ["Si", 0.125, 0.125, 0.3192], ["Si", 0.375, 0.375, 0.3192], ["Si", 0.125, 0.625, 0.3192], ["Si", 0.375, 0.875, 0.3192], ["Si", 0.625, 0.125, 0.3192], ["Si", 0.875, 0.375, 0.3192], ["Si", 0.625, 0.625, 0.3192], ["Si", 0.875, 0.875, 0.3192], ["Si", 0.0, 0.0, 0.2736], ["Si", 0.25, 0.25, 0.2736], ["Si", 0.0, 0.5, 0.2736], ["Si", 0.25, 0.75, 0.2736], ["Si", 0.5, 0.0, 0.2736], ["Si", 0.75, 0.25, 0.2736], ["Si", 0.5, 0.5, 0.2736], ["Si", 0.75, 0.75, 0.2736], ["Si", 0.125, 0.375, 0.228], ["Si", 0.375, 0.125, 0.228], ["Si", 0.125, 0.875, 0.228], ["Si", 0.375, 0.625, 0.228], ["Si", 0.625, 0.375, 0.228], ["Si", 0.875, 0.125, 0.228], ["Si", 0.625, 0.875, 0.228], ["Si", 0.875, 0.625, 0.228], ["Si", 0.0, 0.25, 0.1824], ["Si", 0.25, 0.0, 0.1824], ["Si", 0.0, 0.75, 0.1824], ["Si", 0.25, 0.5, 0.1824], ["Si", 0.5, 0.25, 0.1824], ["Si", 0.75, 0.0, 0.1824], ["Si", 0.5, 0.75, 0.1824], ["Si", 0.75, 0.5, 0.1824], ["Si", 0.125, 0.125, 0.1368], ["Si", 0.375, 0.375, 0.1368], ["Si", 0.125, 0.625, 0.1368], ["Si", 0.375, 0.875, 0.1368], ["Si", 0.625, 0.125, 0.1368], ["Si", 0.875, 0.375, 0.1368], ["Si", 0.625, 0.625, 0.1368], ["Si", 0.875, 0.875, 0.1368], ["Si", 0.0021, 0.0012, 0.0909], ["Si", 0.2494, 0.2511, 0.0887], ["Si", 0.0001, 0.4997, 0.0903], ["Si", 0.2473, 0.7538, 0.0886], ["Si", 0.4948, 0.0042, 0.0892], ["Si", 0.7483, 0.2507, 0.0889], ["Si", 0.4986, 0.4983, 0.0899], ["Si", 0.7465, 0.754, 0.0936], ["Si", 0.1218, 0.3761, 0.0413], ["Si", 0.3719, 0.1275, 0.0391], ["Si", 0.1243, 0.8836, 0.0411], ["Si", 0.3756, 0.6278, 0.0435], ["Si", 0.6204, 0.3724, 0.0411], ["Si", 0.8767, 0.1229, 0.0443], ["Si", 0.6203, 0.8736, 0.0467], ["Si", 0.8727, 0.6319, 0.0493], ["Si", 0.0137, 0.2297, 0.9963], ["Si", 0.2291, 0.0251, 0.991], ["Si", 0.9729, 0.7722, 0.002], ["Si", 0.2699, 0.4856, 0.9985], ["Si", 0.4777, 0.2682, 0.9907], ["Si", 0.766, 0.9745, 0.0033], ["Si", 0.522, 0.7321, 0.9984], ["Si", 0.7284, 0.5313, 0.0054], ["O", 0.9677, 0.4601, 0.5008], ["O", 0.4932, 0.4333, 0.5086], ["O", 0.7101, 0.492, 0.768], ["O", 0.2105, 0.2548, 0.8894], ["O", 0.9892, 0.1044, 0.7636], ["Zr", 0.224, 0.6731, 0.7178], ["O", 0.4261, 0.2653, 0.854], ["O", 0.6255, 0.1243, 0.4741], ["O", 0.1847, 0.3034, 0.7993], ["O", 0.8065, 0.4834, 0.9629], ["O", 0.0375, 0.7093, 0.5817], ["Zr", 0.835, 0.264, 0.6624], ["O", 0.2675, 0.7666, 0.5116], ["O", 0.0171, 0.439, 0.5993], ["Zr", 0.4168, 0.2824, 0.6664], ["O", 0.2808, 0.4883, 0.5563], ["Zr", 0.903, 0.0496, 0.5821], ["Zr", 0.5757, 0.0689, 0.6247], ["Zr", 0.3804, 0.3403, 0.5518], ["O", 0.2633, 0.7575, 0.8798], ["Zr", 0.881, 0.4009, 0.5545], ["O", 0.2338, 0.5059, 0.8589], ["O", 0.4719, 0.5039, 0.8782], ["O", 0.9794, 0.5612, 0.7993], ["O", 0.6259, 0.6282, 0.986], ["O", 0.2965, 0.2592, 0.5031], ["O", 0.9847, 0.194, 0.6139], ["O", 0.2432, 0.3175, 0.6961], ["Zr", 0.9709, 0.7953, 0.6342], ["Zr", 0.0207, 0.9408, 0.7282], ["O", 0.8276, 0.8807, 0.5912], ["O", 0.0884, 0.7938, 0.6869], ["O", 0.119, 0.0554, 0.844], ["Zr", 0.2878, 0.1535, 0.8282], ["O", 0.4916, 0.3234, 0.7331], ["O", 0.7546, 0.112, 0.6214], ["Zr", 0.6393, 0.4605, 0.8307], ["O", 0.0128, 0.4966, 0.8914], ["O", 0.1277, 0.1256, 0.4686], ["Zr", 0.482, 0.7749, 0.6414], ["O", 0.9413, 0.0524, 0.5175], ["O", 0.2565, 0.2924, 0.6138], ["O", 0.6607, 0.2715, 0.8088], ["Zr", 0.3361, 0.9853, 0.7203], ["O", 0.0846, 0.5367, 0.7111], ["O", 0.4935, 0.5449, 0.7936], ["O", 0.8712, 0.9037, 0.6895], ["O", 0.7647, 0.8367, 0.8521], ["O", 0.2146, 0.5895, 0.6404], ["O", 0.2448, 0.6944, 0.7894], ["Zr", 0.5968, 0.9168, 0.8124], ["Zr", 0.2074, 0.6443, 0.5743], ["Zr", 0.1755, 0.1121, 0.6256], ["Zr", 0.0509, 0.1515, 0.8977], ["O", 0.5066, 0.9218, 0.59], ["Zr", 0.6901, 0.5216, 0.6315], ["O", 0.8604, 0.8639, 0.9838], ["O", 0.2876, 0.9787, 0.9437], ["O", 0.5998, 0.6519, 0.6857], ["Zr", 0.732, 0.7843, 0.7057], ["O", 0.9973, 0.3239, 0.69], ["O", 0.5532, 0.1527, 0.6828], ["Zr", 0.1187, 0.2357, 0.739], ["O", 0.3338, 0.7677, 0.5954], ["O", 0.691, 0.7927, 0.7714], ["O", 0.3294, 0.9712, 0.8418], ["Zr", 0.1579, 0.8603, 0.8246], ["O", 0.9522, 0.2784, 0.8575], ["O", 0.3435, 0.0786, 0.6592], ["O", 0.4735, 0.7901, 0.9517], ["O", 0.0351, 0.9109, 0.4529], ["Zr", 0.3746, 0.6291, 0.8345], ["Zr", 0.1332, 0.4269, 0.6503], ["Zr", 0.7942, 0.9615, 0.9007], ["O", 0.5266, 0.4343, 0.6539], ["O", 0.9657, 0.9972, 0.9128], ["Zr", 0.5937, 0.1622, 0.752], ["O", 0.6226, 0.6178, 0.4728], ["O", 0.6039, 0.8959, 0.6671], ["O", 0.9835, 0.856, 0.7881], ["O", 0.4859, 0.7774, 0.8448], ["O", 0.7859, 0.449, 0.6842], ["Zr", 0.4068, 0.8865, 0.8992], ["O", 0.7826, 0.5483, 0.8568], ["O", 0.724, 0.0432, 0.7816], ["O", 0.3708, 0.3786, 0.9794], ["O", 0.3666, 0.5653, 0.7169], ["O", 0.2886, 0.1332, 0.7603], ["O", 0.0378, 0.7096, 0.9587], ["O", 0.7088, 0.027, 0.9568], ["O", 0.2514, 0.0399, 0.5709], ["Zr", 0.9085, 0.4928, 0.7357], ["O", 0.0303, 0.7455, 0.858], ["Zr", 0.8678, 0.7188, 0.8096], ["O", 0.7699, 0.2166, 0.7253], ["Zr", 0.1205, 0.6429, 0.9054], ["O", 0.8109, 0.6856, 0.6417], ["O", 0.7638, 0.7839, 0.5033], ["Zr", 0.3499, 0.3851, 0.9029], ["O", 0.5889, 0.6714, 0.5968], ["O", 0.1255, 0.0747, 0.6937], ["O", 0.1973, 0.9038, 0.757], ["O", 0.7588, 0.355, 0.6086], ["O", 0.9548, 0.2713, 0.9475], ["Zr", 0.7431, 0.7337, 0.5663], ["Zr", 0.5377, 0.5035, 0.7279], ["O", 0.7862, 0.2802, 0.5109], ["Zr", 0.5931, 0.1831, 0.8715], ["O", 0.5662, 0.989, 0.881], ["Zr", 0.0663, 0.4205, 0.8299], ["O", 0.7833, 0.5547, 0.5659], ["O", 0.4525, 0.9655, 0.4965], ["O", 0.4959, 0.9834, 0.755], ["O", 0.6862, 0.3445, 0.8879], ["O", 0.3525, 0.8091, 0.6911], ["O", 0.9606, 0.3397, 0.7747], ["O", 0.7785, 0.1108, 0.8629], ["O", 0.4864, 0.222, 0.5991], ["O", 0.8654, 0.6756, 0.7377], ["Zr", 0.8432, 0.1845, 0.7962], ["O", 0.1211, 0.1309, 0.9749], ["Zr", 0.8489, 0.4118, 0.906], ["Zr", 0.3553, 0.9095, 0.5482], ["O", 0.4959, 0.2358, 0.9373], ["O", 0.1271, 0.6163, 0.4738], ["O", 0.2368, 0.5279, 0.947], ["O", 0.044, 0.9651, 0.6136]]}, "definitions": "The barrier for holes is the channel's valence edge less the insulator's, and that for electrons is the insulator's conduction edge less the channel's. By our own rule, the glass's valence edge passes over one filled level for every 20 anions, which in oxides usually puts it 0.2 to 0.7 eV under the highest, and with nitrogen can put it further. Its conduction edge passes over up to as many empty levels that are spread over fewer than ten atoms.", "run_times": ["r²SCAN and HSE06 on the channel's crystal in our DFT code (8 atoms): 26 s on 16 vCPUs (Intel Xeon).", "melt, quench and vibrations of the glass with PET-MAD, 6 runs (99 atoms): 888 to 1,535 s each on 4 vCPUs (AMD EPYC, Intel Xeon).", "r²SCAN relaxation of the glass in our DFT code, 6 runs (99 atoms): 70 to 394 s each on 16 vCPUs (AMD EPYC, Intel Xeon).", "levels of the glass in our DFT code, once with HSE06 and twice with dielectric-dependent PBE0, 6 runs (99 atoms): 195 to 486 s each on 16 vCPUs (AMD EPYC, Intel Xeon).", "melt and quench of the insulator on the channel with PET-MAD, 10 runs (215 atoms): 505 to 852 s each on 16 vCPUs (AMD EPYC, Intel Xeon).", "r²SCAN dynamics of the stack in our DFT code, 390 runs (215 atoms): 417 to 3,353 s each on 16 vCPUs (AMD EPYC, Intel Xeon).", "r²SCAN relaxation of the stack in our DFT code, 20 runs (215 atoms): 92 to 447 s each on 16 vCPUs (AMD EPYC, Intel Xeon)."]}